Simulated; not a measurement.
{"formula": "Cs5S2I", "space_group": "I4/mcm", "property": "electric field gradients and quadrupole couplings", "method": {"name": "r²SCAN+rVV10", "program": "dft", "known_error": "In our tests on 74 crystals, 83 quadrupole couplings of various elements lay typically 10% from the measured ones, and within 25% four times in five, though small ones can be far off."}, "notes": ["The gradients are for atoms at rest. Vzz is the tensor's principal value of largest size. A coupling is the size of eQVzz/h, for the isotope's tabulated quadrupole moment Q (Stone, IAEA, INDC(NDS)-0833, 2021). A site's number counts its element's sites in the structure's order.", "Spin–orbit coupling is left out, which can move the gradients at and beside I. In our tests it moved some heavy elements' by next to nothing, and Bi's in Bi₂Se₃ by over half.", "The remaining notes are on the crystal's structure and ground state.", "The gap in r²SCAN+rVV10 is typically 20 to 30% too narrow, by our tests."], "values": {"sites": {"Cs1": {"Vzz_1e21_V_per_m2": 8.15, "asymmetry": 0.0, "isotope": "133Cs", "quadrupole_coupling_size_MHz": 0.676, "highest_NQR_line_MHz": 0.145}, "Cs2": {"Vzz_1e21_V_per_m2": 6.76, "asymmetry": 0.39, "isotope": "133Cs", "quadrupole_coupling_size_MHz": 0.561, "highest_NQR_line_MHz": 0.118}, "S": {"Vzz_1e21_V_per_m2": 1.79, "asymmetry": 0.72, "isotope": "33S", "quadrupole_coupling_size_MHz": 3.0, "highest_NQR_line_MHz": 1.62}, "I": {"Vzz_1e21_V_per_m2": -4.55, "asymmetry": 0.0, "Vzz_axis": "along c (towards a neighbouring Cs)", "isotope": "127I", "quadrupole_coupling_size_MHz": 75.7, "highest_NQR_line_MHz": 22.7}}}, "structure": {"cell": {"a": 9.521, "c": 15.265}, "sites": [["Cs", "4c", 0, 0, 0], ["Cs", "16l", 0.1446, 0.6446, 0.1292], ["S", "8h", 0.3417, 0.8417, 0], ["I", "4a", 0, 0, 0.25]], "relaxed_in": "r²SCAN+rVV10", "starting_structure": "a calculated one from the Open Quantum Materials Database"}, "ground_state": {"method": "r²SCAN+rVV10", "program": "dft", "energy_above_hull_meV_per_atom": 25, "magnetic_order": "none"}, "notes_on_the_results": {"notes": ["By Löwdin's projections, I's p orbital along the axis of Vzz holds 1.76 electrons, and the two across it 1.78 each on average. These counts move charge from anions to cations, so they compare only between sites with like neighbours, and to about 0.03 electron. In our tests an imbalance of under 0.2 electron followed the gradient poorly."]}, "run_times": {"this_property": ["r²SCAN+rVV10 single point with electric field gradients (16 atoms, 75 k-points): 52 s on 4 vCPUs (Intel Xeon).", "r²SCAN+rVV10 single point (16 atoms, 75 k-points): 75 s on 4 vCPUs (Intel Xeon).", "Together these used 8.5 vCPU-minutes."]}}